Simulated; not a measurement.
{"formula": "Mg2ScUN4", "space_group": "P2/m", "property": "Bader charges", "method": {"name": "r²SCAN, with Bader's analysis of the density", "program": "our DFT code", "known_error": "In our tests on over 100 crystals, our DFT code's and VASP's mean charges of an element differed by 0.01 e in the median, and by about 0.3 e at most, in perchlorates, where our DFT code's match a calculation with all the electrons."}, "notes": ["A Bader charge is not an oxidation state: in a salt it's usually smaller, and in an alloy it also counts how the atoms share the space.", "Our own script averages the atoms' charges, and gives any maximum of the density on a bond between two like atoms of a non-metal or metalloid to those atoms.", "The values leave out spin–orbit coupling.", "The remaining notes are on the crystal's structure and ground state.", "A partly filled 5f shell has several states in r²SCAN, and a calculation can end in one that is up to 0.1 eV per atom above the lowest, with another gap and another ranking of the magnetic orders. In our tests against measurement, r²SCAN bound U₂N₃ too strongly, by 0.12 to 0.15 eV per atom, though it had UN's formation energy right.", "The ground state's moments on uranium are the spins alone, without the orbital moments that spin–orbit coupling brings. The real moments on uranium, and their order, may be quite different, or they may vanish.", "r²SCAN puts the filled 5f levels of uranium too high and the empty ones too low, so the real gap may be much wider than r²SCAN's.", "With spin–orbit coupling a gap in r²SCAN is usually too narrow, so it needn't be nearer the real one than the gap without.", "r²SCAN can choose the wrong magnetic order, or give one to a crystal that really has none."], "values": {"mean_charges_e": {"Mg": 1.71, "Sc": 1.9, "U": 2.29, "N": -1.9}, "mean_basin_volumes_Å3": {"Mg": 5.2, "Sc": 8.8, "U": 15.2, "N": 15.5}}, "structure": {"cell": {"a": 5.447, "b": 3.325, "c": 5.613, "beta": 108.64}, "sites": [["Mg", "1a", 0, 0, 0], ["Mg", "1f", 0, 0.5, 0.5], ["Sc", "1e", 0.5, 0.5, 0], ["U", "1g", 0.5, 0, 0.5], ["N", "2m", 0.2663, 0, 0.7495], ["N", "2n", 0.2562, 0.5, 0.2511]], "relaxed_in": "r²SCAN", "starting_structure": "a calculated one from the Alexandria database"}, "ground_state": {"method": "r²SCAN", "program": "our DFT code", "energy_above_hull_meV_per_atom": 31, "magnetic_order": "antiferromagnetic"}, "run_times": {"this_property": ["Our DFT code, r²SCAN single point with Bader charges (16 atoms, 192 k-points, spin-polarised): 35 s on 16 vCPUs (Intel Xeon)."]}}